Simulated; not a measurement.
{"formula": "CsAgF3", "space_group": "I4/mcm", "property": "a calculation that gave no result", "of": {"calculation": "a fit to the energies of spin orders", "settings": {"transition": "Néel"}}, "method": {"name": "a fit to the energies of spin orders, for the crystal as relaxed in r²SCAN", "program": "The DFT code for the ground state"}, "notes": ["Those differ slightly, which adds to the error of any difference between the runs, and can by itself fail a check.", "The remaining notes are on the crystal's structure and ground state.", "r²SCAN can choose the wrong magnetic order, or give one to a crystal that really has none."], "caution": "The crystal's structure or ground state is in some doubt; see the notes after the results.", "structure": {"cell": {"a": 6.451, "c": 8.585}, "sites": [["Cs", "4a", 0, 0, 0.25], ["Ag", "4d", 0, 0.5, 0], ["F", "4b", 0, 0.5, 0.25], ["F", "8h", 0.2279, 0.7279, 0]], "relaxed_in": "r²SCAN", "starting_structure": "a measured one from the Crystallography Open Database"}, "ground_state": {"method": "r²SCAN", "program": "dft", "energy_above_hull_meV_per_atom": 0, "magnetic_order": "antiferromagnetic"}, "notes_on_the_results": {"notes": ["The calculation in r²SCAN gave no ordering temperature. The couplings were to be fitted to the energies of collinear orders. 14 runs were made, in cells of up to 20 atoms, of which 11 are left out, for moments that changed their sizes or directions. The k-meshes have 64 to 125 points. That leaves too few to fix the couplings, so there are no values. Spins that turn over or change size with their order don't follow a Heisenberg model.", "The remaining notes are on the crystal's structure and ground state.", "Without a U, the gap in r²SCAN of a compound with moments on an open d shell can be several times too narrow."]}, "run_times": {"this_calculation": ["r²SCAN single point, 8 runs (spin-polarised): from 17 s (10 atoms, 5×5×5 k-mesh) to 28 s (20 atoms, 64 k-points) on 4 vCPUs (AMD EPYC), summing to 3.1 min.", "r²SCAN single point, 5 runs (20 atoms, spin-polarised): from 11 s (72 k-points) to 17 s (64 k-points) on 16 vCPUs (AMD EPYC), summing to 68 s.", "r²SCAN single point, 10 runs (20 atoms, spin-polarised): from 19 s (72 k-points) to 77 s (64 k-points) on 16 vCPUs (AMD EPYC), summing to 6.7 min.", "Together these used 2.3 vCPU-hours."]}}